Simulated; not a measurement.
{"formula": "RhPt2", "space_group": "Immm", "property": "magnetocrystalline anisotropy and orbital moments", "method": {"name": "r²SCAN with spin–orbit coupling, in the projected form, by second variation, summed by tetrahedra", "program": "dft", "known_error": "On 20 ferromagnetic metals in our tests, given their measured structures and orders, it had the measured easy direction for 16 and the anisotropy constant within a factor of two for 10, but another order can reverse its sign. r²SCAN has no unique form for spins that can tilt. On 60 random magnets with small cells, in the DFT code but with smearing, older PAW data and coarser k-meshes, the spin–orbit part in its multicollinear form, which we trust less, differed from the projected form's by a median of 21%, and had the other sign for 6. In the projected form, second variation came within 10% of self-consistent runs for 56 of the 58 of those that had both."}, "notes": ["The anisotropy field is 2K/M, the magnetic hardness is √(K/μ₀M²), and the bound on the energy product is for a coercivity as large as that field.", "The anisotropy is for 0 K, and includes the dipolar energy. We haven't tested the orbital moments against measurements.", "The remaining notes are on the crystal's structure and ground state.", "The magnetic orders were compared without spin–orbit coupling, which is strong on Rh, and can change which is lowest.", "r²SCAN can give a metal moments that are too large, or that the real one lacks, and can choose the wrong order."], "caution": "Some of these results are doubtful; see the notes after them.", "structure": {"cell": {"a": 2.757, "b": 3.919, "c": 8.287}, "sites": [["Rh", "2a", 0, 0, 0], ["Pt", "4i", 0, 0, 0.3351]], "relaxed_in": "r²SCAN", "starting_structure": "a calculated one from the Alexandria database"}, "values": {"anisotropy_constant_MJ_per_m3": 1.52, "anisotropy_energy_meV_per_magnetic_atom": 0.42, "easy_axis": "c", "hard_axis": "a", "direction_is_clear_of_the_k_point_error": true, "anisotropy_field_T": 7.3, "magnetic_hardness_parameter": 2.64, "bound_on_the_energy_product_kJ_per_m3": 54, "spin_magnetisation_T": 0.52, "orbital_moments_μB": {"spins along c": {"Rh": 0.033, "Pt": 0.092}, "spins along b": {"Rh": 0.056, "Pt": 0.09}}}, "ground_state": {"method": "r²SCAN", "program": "dft", "energy_above_hull_meV_per_atom": 0, "magnetic_order": "ferromagnetic"}, "notes_on_the_results": {"notes": ["Spin–orbit coupling is added to the collinear state by second variation. In r²SCAN the spin moments within atomic spheres are Rh 1.15, Pt 0.46 μB. The magnetic atoms are taken to be those of Rh.", "The easiest direction is c. Spins along b cost 0.42 meV per magnetic atom more, and along a, the hardest, 2.71. The barrier between the first two is K = 1.52 MJ/m³, to within about 0.48 from the k-points and how they are summed.", "In meV per magnetic atom, the energy along b less that along c is made of +0.70 from spin–orbit coupling in second variation with smearing, −0.27 from removing the smearing and +0.00 from the dipolar fields between the atoms (without a sample's shape). Half the change in each element's spin–orbit energy is Rh −1.64, Pt +2.61. That splits what two elements cause together equally between them, and would add up to the first part if second order were exact.", "Orbital moments are means over a site's atoms, projected on orthogonalised (Löwdin) atomic orbitals, in second variation, and positive where parallel to the atom's spin.", "The elements' parts nearly cancel, so second variation may be far off a self-consistent result.", "The dipolar part is summed over the spin density of the run without spin–orbit coupling. It leaves out each atom's field on itself, taking an atom to be all the points that lie nearest to it.", "In its projected form, r²SCAN sees the spin density only along the direction that is being tested, so a tilt of the spins away from that direction has no exchange field.", "The finest k-mesh has 27,648 points. The directions' energies are summed on it by tetrahedra, which have no smearing but converge more slowly with the k-mesh. The density, the spin and orbital moments and the elements' shares have a Gaussian smearing of 0.1 eV. The PAW data and the cutoff, of 627 eV, are the defaults of the DFT code."]}, "run_times": {"this_property": ["r²SCAN single point (3 atoms, 1,024 k-points, spin-polarised): 17 s on 4 vCPUs (Intel Xeon).", "NumPy and SciPy, dipolar sum over the spin density: 2 s on 4 vCPUs (Intel Xeon).", "r²SCAN single point with force-theorem magnetic anisotropy, continued from the converged state, 2 runs (3 atoms, 1,024 k-points, spin-polarised): 2.4 min (8,192-point k-mesh for the non-self-consistent bands) and 5.7 min (27,648-point k-mesh for the non-self-consistent bands) on 4 vCPUs (Intel Xeon).", "Together these used 34 vCPU-minutes."]}}